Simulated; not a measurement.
{"formula": "Pd2AuSb", "space_group": "Fm-3m", "property": "Mössbauer parameters", "of": {"nucleus": "121Sb"}, "method": {"name": "r²SCAN", "program": "dft", "known_error": "In our tests its isomer shifts missed 16 measured ones by 0.5 mm/s on average, and its quadrupole couplings missed 83 measured ones of various elements, three of them Sb's, by 10% in the median."}, "notes": ["The parameters are for atoms at rest. Velocities are for the γ ray of 37.13 keV.", "The isomer shift is against InSb, from the density at the nucleus by a straight line that is fitted to the measured shifts of 16 sites. In our tests that line put InSb itself at +0.47 mm/s, and not at zero. How well it ranks similar crystals hasn't been tested.", "The values leave out spin–orbit coupling."], "values": {"sites": {"Sb": {"isomer_shift_mm_per_s": -0.95, "quadrupole_coupling_mm_per_s": 0}}}, "structure": {"cell": {"a": 6.515}, "sites": [["Pd", "8c", 0.25, 0.25, 0.25], ["Au", "4a", 0, 0, 0], ["Sb", "4b", 0.5, 0.5, 0.5]], "relaxed_in": "r²SCAN", "starting_structure": "a calculated one from the Alexandria database"}, "ground_state": {"method": "r²SCAN", "program": "dft", "energy_above_hull_meV_per_atom": 65, "magnetic_order": "none"}, "notes_on_the_results": {"notes": ["By Löwdin's projections, Sb's valence shell holds 1.69 s and 3.35 p electrons. These counts move charge from anions to cations, so they compare only between sites with like neighbours, and to about 0.03 electron. In a few test crystals an s electron was worth about −19 mm/s of shift, and a p electron +1."]}, "run_times": {"this_property": ["r²SCAN single point with electric field gradients, 2 runs (4 atoms): 15 s (18×18×18 k-mesh) and 23 s (24×24×24 k-mesh) on 4 vCPUs (Intel Xeon).", "r²SCAN single point (4 atoms, 15×15×15 k-mesh): 10 s on 4 vCPUs (Intel Xeon).", "Together these used 3.2 vCPU-minutes."]}}